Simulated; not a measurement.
{"formula": "MoO(PO4)", "space_group": "P4/n", "property": "effective masses", "method": {"name": "HSE06 without spin–orbit coupling or phonons, as the bare bands' conductivity masses, averaged over each edge's carriers at 300 K", "program": "dft"}, "notes": ["Coordinates of k are in the reciprocal axes of the conventional cell.", "The remaining notes are on the crystal's structure and ground state.", "r²SCAN+U+rVV10 can choose the wrong magnetic order, or give one to a crystal that really has none.", "A U can give moments to a compound with one d electron that really has none, as it does the metal SrVO₃, and VO₂, whose ions really pair."], "caution": "Some of these results are doubtful; see the notes after them.", "values": {"electron_mass_mₑ": 2.1, "electron_mass_in_the_lightest_direction_mₑ": 1.7, "electron_mass_in_the_heaviest_direction_mₑ": 2.5, "electron_density_of_states_mass_mₑ": 3.3, "effective_density_of_conduction_states_at_300_K_per_cm3": 1.5e+20, "hole_mass_mₑ": 6.2, "hole_mass_in_the_lightest_direction_mₑ": 5.3, "hole_mass_in_the_heaviest_direction_mₑ": 9.6, "hole_density_of_states_mass_mₑ": 7.6, "effective_density_of_valence_states_at_300_K_per_cm3": 5.2e+20}, "structure": {"origin_choice": 2, "cell": {"a": 6.181, "c": 4.16}, "sites": [["Mo", "2c", 0.25, 0.25, 0.3081], ["P", "2a", 0.25, 0.75, 0], ["O", "2c", 0.25, 0.25, 0.713], ["O", "8g", 0.0578, 0.6863, 0.7879]], "relaxed_in": "r²SCAN+U+rVV10 (U = 2.7 eV on Mo)", "starting_structure": "a calculated one from the Materials Project"}, "ground_state": {"method": "r²SCAN+U+rVV10", "program": "dft", "energy_above_hull_meV_per_atom": 0, "magnetic_order": "ferromagnetic", "kind_of_order_is_decided_in_this_method": false}, "notes_on_the_results": {"notes": ["Electrons at 300 K, from the DFT code's levels in HSE06, without spin–orbit coupling, which isn't set up here for magnets. The sums are on a k-mesh of 2,880 points, which is filled where there are carriers. HSE06's levels were found at 213 distinct points, and give a gap of 2.57 eV. The electrons lie in two valleys near k = (0.5, 0.5, 0.07).", "Over all their valleys, the conductivity mass is 2.48 mₑ in the ab plane and 1.67 along c, with a harmonic mean of 2.13. The density-of-states mass is 3.28 mₑ, and so the complexity factor is 1.9, which is that mass over the conductivity mass's harmonic mean in all three directions, both unrounded, to the power 3/2. Somewhere among the calculated states within 0.1 eV of the edge, the band meets the next of its spin.", "The electrons' edge is of the majority spin. The density-of-states mass is that of one band with both spins which would hold as many carriers. The masses are averaged over any magnetic domains, with the moments held in their order, which a real crystal may have lost at 300 K.", "Holes at 300 K, from the DFT code's levels in HSE06, without spin–orbit coupling, which isn't set up here for magnets. The sums are on a k-mesh of 640 points, which is filled where there are carriers. HSE06's levels were found at 121 distinct points, and give a gap of 2.59 eV. The holes lie in four valleys near k = (0.16, 0.14, 0.5).", "Over all their valleys, the conductivity mass is 5.26 mₑ in the ab plane and 9.57 along c, with a harmonic mean of 6.19. The density-of-states mass is 7.57 mₑ, and so the complexity factor is 1.4, which is that mass over the conductivity mass's harmonic mean in all three directions, both unrounded, to the power 3/2. Among the calculated states within 0.1 eV of the edge, the next band of its spin lies at least 0.12 eV lower at the same wavevector.", "The holes' edge is of the majority spin. The density-of-states mass is that of one band with both spins which would hold as many carriers. The masses are averaged over any magnetic domains, with the moments held in their order, which a real crystal may have lost at 300 K.", "HSE06 can hold up moments and open a false gap in a compound of a 4d or 5d metal that is really a metal, as many ruthenates and molybdates are.", "Real carriers in bands so narrow often hop as small polarons, which are left out.", "The remaining notes are on the crystal's structure and ground state.", "One compound that might be among its lowest competing phases, Mo₂O(PO₄)(P₂O₇) (from the Materials Project, space group Pbcm, with 68 atoms in its primitive cell), went uncalculated, so the energy above the hull may be too low.", "The magnetic order is undecided, since the lowest states are too close to rank with confidence.", "The gap depends on the order: in r²SCAN+U+rVV10 and on the same k-points, another state, with opposed spins and no net moment, has a gap that is 0.25 eV wider.", "The gap in r²SCAN+U+rVV10 may be too narrow, but a U on Mo or W can also open a gap in a crystal that is really a metal."], "on_the_method": {"known_error": "We have no test on magnets or on bands so narrow, and in our tests on 15 crystals without moments and with gaps over 1 eV, HSE06's electron masses were typically 10% from the measured ones, while holes' are less sure."}}, "run_times": {"this_property": ["HSE06 single point with band energies, 22 runs (14 atoms, 54 k-points, spin-polarised): from 45 s (bands at 2 k-points) to 5.6 min (bands at 32 k-points) on 16 vCPUs, summing to 64 min."]}}